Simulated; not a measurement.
{"formula": "Sr2Ru2Ga2C", "space_group": "C2/m", "property": "plasma frequency and Fermi velocity", "method": {"name": "r²SCAN", "program": "The DFT code and BoltzTraP2 26.3.1", "known_error": "In our tests on 28 metals, its plasma frequencies missed the measured ones by 13% in the median and were mostly too high, most of all in the magnets Fe and FeSn, at 1.7 and 2.6 times the measured."}, "notes": ["BoltzTraP2 interpolated the bands from 1009 irreducible k-points. The sums over the Fermi surface are at 300 K, without spin–orbit coupling. The plasma frequency is Drude's, unscreened. All electrons are taken to have one mean free path λ, which isn't calculated. Correlations that make electrons heavier are left out."], "structure": {"cell": {"a": 11.515, "b": 4.34, "c": 7.595, "beta": 130.02}, "sites": [["Sr", "4i", 0.4384, 0, 0.6968], ["Ru", "4i", 0.1901, 0, 0.0838], ["Ga", "4i", 0.1806, 0, 0.7453], ["C", "2a", 0, 0, 0]], "relaxed_in": "r²SCAN", "starting_structure": "a calculated one from the Alexandria database"}, "values": {"plasma_frequency_eV": 2.82, "rms_fermi_velocity_1e5_m_per_s": 3.17, "resistivity_times_mean_free_path_1e-16_ohm_m2": 21.9, "lowest_plasma_frequency_eV": 1.96, "highest_plasma_frequency_eV": 3.49, "resistivity_times_mean_free_path_along_best_axis_1e-16_ohm_m2": 15.7, "resistivity_times_mean_free_path_along_worst_axis_1e-16_ohm_m2": 35.2}, "ground_state": {"method": "r²SCAN", "program": "dft", "energy_above_hull_meV_per_atom": 0, "magnetic_order": "none"}, "notes_on_the_results": {"notes": ["The plasma frequency is 3.49 eV at 13° from a, 2.81 along b and 1.96 at 13° from the normal to the ab plane, with a root mean square of 2.82. On their own k-mesh, these sums have 0.63 states per eV and atom at the Fermi level.", "The resistivity times λ is 15.7 × 10⁻¹⁶ Ω m² at 17° from a, 22.3 along b and 35.2 at 17° from the normal to the ab plane, with a harmonic mean of 21.9."]}, "run_times": {"this_property": ["r²SCAN single point with band energies, 5 runs (7 atoms, 360 k-points): from 9 s (bands at 152 k-points) to 18 s (bands at 1,009 k-points) on 16 vCPUs (AMD EPYC), summing to 63 s.", "BoltzTraP2, band interpolation and Boltzmann transport, 3 runs (7 atoms, 4 bands): from 3 s (152 irreducible k-points) to 6 s (1,009 irreducible k-points) on 4 vCPUs (AMD EPYC), summing to 13 s.", "Together these used 18 vCPU-minutes."]}}